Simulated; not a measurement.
{"formula": "PbSe", "space_group": "Fm-3m", "property": "the optical frequencies, with the atoms that move in each", "method": {"name": "lattice dynamics at Γ, starting from the crystal as relaxed in RPBE", "program": "our DFT code", "run_in": "RPBE", "as_run": ["Our DFT code calculated the vibrations at Γ by perturbation theory in RPBE, for the relaxed crystal."], "by_quantity": ["highest phonon at Γ without LO–TO splitting: RPBE; negative for an imaginary frequency, though too near zero to be told from a real one"], "in_general": "The harmonic frequencies at the zone centre of the primitive cell are calculated in the ground state's own method and magnetic order, for a metal or an insulator. They leave out the longitudinal shift, anharmonicity and the rest of the zone, so they can't show that a crystal is stable. Against 15 or more crystals' measurements, r²SCAN's and HSE06's highest frequency was typically 2 or 3% off, more if soft. Our DFT code gives the force constants, or VASP the forces on displaced atoms, from which our own scripts take them. The scripts impose the crystal's symmetry and the acoustic sum rule, and find the modes."}, "notes": ["Our DFT code calculated the vibrations at Γ by perturbation theory in RPBE, for the relaxed crystal."], "caution": "Some of these results are doubtful; see the notes after them.", "structure": {"cell": {"a": 6.296}, "sites": [["Pb", "4a", 0, 0, 0], ["Se", "4b", 0.5, 0.5, 0.5]], "relaxed_in": "RPBE", "starting_structure": "a measured one from the Crystallography Open Database"}, "values": {"lowest_optical_vibration_at_Γ_in_cm⁻¹": -18, "highest_vibration_at_Γ_without_the_longitudinal_shift_in_cm⁻¹": -18}, "notes_on_the_results": {"notes": ["Optical vibrations at Γ in cm⁻¹: 18i (×3). Its kinetic energy is 72% Se and 28% Pb. In a polar crystal these are the transverse frequencies.", "The lowest frequency is too near zero to tell whether the crystal would distort, since for such a vibration a real one under 20 cm⁻¹ can't be told from an imaginary one.", "With an imaginary vibration, no element's frequency in step with its copies is given, nor the root mean square of all."], "on_the_method": {"caveats": ["The lowest frequency is too near zero to tell whether the crystal would distort, since for such a vibration a real one under 20 cm⁻¹ can't be told from an imaginary one."]}}, "run_times": {"this_calculation": ["Our DFT code, RPBE DFPT Γ-point phonons with their ground state, 2 runs (2 atoms): 6 s (9×9×9 k-mesh) and 23 s (13×13×13 k-mesh) on 4 vCPUs (Intel Xeon)."]}}